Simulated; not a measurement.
{"material": "amorphous Si₀.₉Zr₀.₁O₂ on 4H-SiC", "family": "amorphous insulators on GaN and silicon carbide", "design": {"channel": "4H-SiC", "host": "Si", "guest": "Zr", "share": 0.1, "nitrogen": 0}, "what": "one periodic stack of amorphous Si₀.₉Zr₀.₁O₂ and 4H-SiC(0001), with two interfaces", "formula": "Zr4C120H24O84Si152", "method": "Quenched from the melt with the learned potential PET-MAD, and partly relaxed in r²SCAN with the channel's inner planes held. The barriers use this stack's line-up, HSE06 edges for the channel, and dielectric-dependent PBE0 edges for the vibrating glass. The channel is two mirrored halves, whose backs are capped with hydrogen and face each other across a gap.", "check_against_measurements": {"summary": "Barriers for holes were compared with 18 photoemission values from three groups, mostly of simple oxides on GaN. A change of insulator within one group's values was 0.63 eV off, against 1.03 eV for predicting no change, but among the metal oxides alone it was hardly better than predicting no change. Barriers for electrons failed the same check (1.6 eV off, no better than no change), and oxynitrides, the interface's own dipole and the other properties are unchecked.", "properties": {"barrier for holes": {"bar": "missed, with an error in a change of 0.63 eV, where 0.5 was allowed and predicting no change gives 1.03", "least_change_taken_as_resolved": "0.65 eV"}}, "failed": {"barrier for electrons": "an error in a change of 1.63 eV, against a bar of 0.50 and 1.60 for predicting no change"}}, "known_limit": "Against 12 measured cases on GaN and SiC, ten of this method's conduction edges were within about 0.8 eV, as often high as low. MgO's was about 3 eV too low, and that of an oxide of Al and Ti 1.5 eV too high. So a change in the barrier for electrons between insulators was no better than predicting none.", "caveats": ["By our own rule, a cell is partly crystallised if its cations' strongest Bragg peak is over half a perfect crystal's. Glassy ones have 0.15 to 0.4 of it, and some lie between.", "The hybrid's gaps of these glasses can miss those of real films by about 2 eV either way. Silica's is 9.9 eV against a measured 8.9 (Afanas'ev and Stesmans, 2000), and MgO's barriers on GaN are 2.3 eV for holes and 0.1 for electrons, against a measured 1.2 and 2.8 (Supardan and colleagues, 2019)."], "against_photoemission": "This very pair wasn't compared. In the check's SiO₂ on 4H-SiC, the insulator's conduction edge over the channel's valence edge is 0.13 eV above one group's measured value, and the barrier for holes is 0.88 eV above one group's measured value. This design may miss by another amount.", "quench_ps": 13.8, "partly_crystallised": false, "strongest_bragg_peak_of_the_cations": 0.28, "barriers_ev": {"electrons": 2.883, "holes": 3.373}, "r2scan_gap_at_one_k_point_ev": 3.071, "largest_force_left_ev_angstrom": 0.032, "structure_from_learned_potential": {"lattice_angstrom": [[9.228, 5.328, 0.0], [-9.228, 5.328, 0.0], [0.0, 0.0, 46.005]], "sites_fractional": [["Si", 0.9934, 0.5012, 0.5937], ["Si", 0.1618, 0.8318, 0.5942], ["Si", 0.0109, 0.0006, 0.5977], ["Si", 0.149, 0.3282, 0.5974], ["Si", 0.3234, 0.6652, 0.5966], ["Si", 0.3289, 0.1814, 0.5935], ["Si", 0.4944, 0.5021, 0.5955], ["Si", 0.6617, 0.8321, 0.5963], ["Si", 0.4976, 0.0, 0.5957], ["Si", 0.652, 0.3245, 0.5959], ["Si", 0.8198, 0.6652, 0.5981], ["Si", 0.8252, 0.1668, 0.5934], ["C", 0.1625, 0.6668, 0.5802], ["C", 0.3296, 0.0059, 0.5834], ["C", 0.1584, 0.1692, 0.5809], ["C", 0.3226, 0.4962, 0.5842], ["C", 0.4938, 0.8313, 0.583], ["C", 0.4975, 0.3389, 0.5807], ["C", 0.6606, 0.6674, 0.5813], ["C", 0.8347, 0.9994, 0.5845], ["C", 0.6595, 0.1645, 0.5805], ["C", 0.8222, 0.4976, 0.5841], ["C", 0.992, 0.8283, 0.583], ["C", 0.9922, 0.3341, 0.5809], ["Si", 0.1665, 0.6667, 0.5402], ["Si", 0.333, 0.0012, 0.5413], ["Si", 0.1645, 0.1671, 0.5406], ["Si", 0.3309, 0.4989, 0.5418], ["Si", 0.4988, 0.8326, 0.5414], ["Si", 0.5001, 0.3347, 0.5403], ["Si", 0.6661, 0.6668, 0.5409], ["Si", 0.8343, 0.9994, 0.5419], ["Si", 0.6653, 0.1664, 0.5403], ["Si", 0.8308, 0.4998, 0.5416], ["Si", 0.9977, 0.8321, 0.5414], ["Si", 0.9994, 0.3336, 0.5404], ["C", 0.1667, 0.5, 0.5274], ["C", 0.3333, 0.8333, 0.5274], ["C", 0.1667, 1.0, 0.5274], ["C", 0.3333, 0.3333, 0.5274], ["C", 0.5, 0.6667, 0.5274], ["C", 0.5, 0.1667, 0.5274], ["C", 0.6667, 0.5, 0.5274], ["C", 0.8333, 0.8333, 0.5274], ["C", 0.6667, 1.0, 0.5274], ["C", 0.8333, 0.3333, 0.5274], ["C", 0.0, 0.6667, 0.5274], ["C", 0.0, 0.1667, 0.5274], ["Si", 0.1667, 0.5, 0.4862], ["Si", 0.3333, 0.8333, 0.4862], ["Si", 0.1667, 1.0, 0.4862], ["Si", 0.3333, 0.3333, 0.4862], ["Si", 0.5, 0.6667, 0.4862], ["Si", 0.5, 0.1667, 0.4862], ["Si", 0.6667, 0.5, 0.4862], ["Si", 0.8333, 0.8333, 0.4862], ["Si", 0.6667, 1.0, 0.4862], ["Si", 0.8333, 0.3333, 0.4862], ["Si", 0.0, 0.6667, 0.4862], ["Si", 0.0, 0.1667, 0.4862], ["C", 0.1667, 0.6667, 0.4725], ["C", 0.3333, 0.0, 0.4725], ["C", 0.1667, 0.1667, 0.4725], ["C", 0.3333, 0.5, 0.4725], ["C", 0.5, 0.8333, 0.4725], ["C", 0.5, 0.3333, 0.4725], ["C", 0.6667, 0.6667, 0.4725], ["C", 0.8333, 0.0, 0.4725], ["C", 0.6667, 0.1667, 0.4725], ["C", 0.8333, 0.5, 0.4725], ["C", 0.0, 0.8333, 0.4725], ["C", 0.0, 0.3333, 0.4725], ["Si", 0.1667, 0.6667, 0.4315], ["Si", 0.3333, 0.0, 0.4315], ["Si", 0.1667, 0.1667, 0.4315], ["Si", 0.3333, 0.5, 0.4315], ["Si", 0.5, 0.8333, 0.4315], ["Si", 0.5, 0.3333, 0.4315], ["Si", 0.6667, 0.6667, 0.4315], ["Si", 0.8333, 0.0, 0.4315], ["Si", 0.6667, 0.1667, 0.4315], ["Si", 0.8333, 0.5, 0.4315], ["Si", 0.0, 0.8333, 0.4315], ["Si", 0.0, 0.3333, 0.4315], ["C", 1.0, 0.5, 0.4179], ["C", 0.1667, 0.8333, 0.4179], ["C", 0.0, 0.0, 0.4179], ["C", 0.1667, 0.3333, 0.4179], ["C", 0.3333, 0.6667, 0.4179], ["C", 0.3333, 0.1667, 0.4179], ["C", 0.5, 0.5, 0.4179], ["C", 0.6667, 0.8333, 0.4179], ["C", 0.5, 1.0, 0.4179], ["C", 0.6667, 0.3333, 0.4179], ["C", 0.8333, 0.6667, 0.4179], ["C", 0.8333, 0.1667, 0.4179], ["Si", 1.0, 0.5, 0.3768], ["Si", 0.1667, 0.8333, 0.3768], ["Si", 0.0, 0.0, 0.3768], ["Si", 0.1667, 0.3333, 0.3768], ["Si", 0.3333, 0.6667, 0.3768], ["Si", 0.3333, 0.1667, 0.3768], ["Si", 0.5, 0.5, 0.3768], ["Si", 0.6667, 0.8333, 0.3768], ["Si", 0.5, 1.0, 0.3768], ["Si", 0.6667, 0.3333, 0.3768], ["Si", 0.8333, 0.6667, 0.3768], ["Si", 0.8333, 0.1667, 0.3768], ["C", 0.1667, 0.6667, 0.363], ["C", 0.3333, 0.0, 0.363], ["C", 0.1667, 0.1667, 0.363], ["C", 0.3333, 0.5, 0.363], ["C", 0.5, 0.8333, 0.363], ["C", 0.5, 0.3333, 0.363], ["C", 0.6667, 0.6667, 0.363], ["C", 0.8333, 0.0, 0.363], ["C", 0.6667, 0.1667, 0.363], ["C", 0.8333, 0.5, 0.363], ["C", 0.0, 0.8333, 0.363], ["C", 0.0, 0.3333, 0.363], ["H", 0.1667, 0.6667, 0.3398], ["H", 0.3333, 0.0, 0.3398], ["H", 0.1667, 0.1667, 0.3398], ["H", 0.3333, 0.5, 0.3398], ["H", 0.5, 0.8333, 0.3398], ["H", 0.5, 0.3333, 0.3398], ["H", 0.6667, 0.6667, 0.3398], ["H", 0.8333, 0.0, 0.3398], ["H", 0.6667, 0.1667, 0.3398], ["H", 0.8333, 0.5, 0.3398], ["H", 0.0, 0.8333, 0.3398], ["H", 0.0, 0.3333, 0.3398], ["Si", 0.0069, 0.4968, 0.9976], ["Si", 0.1725, 0.8319, 0.9997], ["Si", 0.0148, 0.0096, 0.9989], ["Si", 0.1726, 0.339, 0.001], ["Si", 0.345, 0.678, 0.0003], ["Si", 0.3387, 0.1677, 0.0015], ["Si", 0.5065, 0.5055, 0.9981], ["Si", 0.673, 0.8378, 0.0023], ["Si", 0.5055, 0.0017, 0.0047], ["Si", 0.6664, 0.3237, 0.9974], ["Si", 0.8419, 0.6783, 0.9982], ["Si", 0.8317, 0.1645, 0.0006], ["C", 0.1704, 0.665, 0.013], ["C", 0.3356, 0.9993, 0.0147], ["C", 0.1744, 0.1732, 0.0144], ["C", 0.3412, 0.5066, 0.0128], ["C", 0.5069, 0.8364, 0.0166], ["C", 0.5066, 0.3374, 0.012], ["C", 0.6722, 0.6685, 0.0132], ["C", 0.8436, 0.0032, 0.0132], ["C", 0.6708, 0.169, 0.0159], ["C", 0.8371, 0.5015, 0.0091], ["C", 0.0085, 0.839, 0.013], ["C", 0.0015, 0.3322, 0.0136], ["Si", 0.1669, 0.6659, 0.0544], ["Si", 0.3328, 0.9995, 0.0553], ["Si", 0.1674, 0.1676, 0.055], ["Si", 0.3351, 0.5014, 0.0544], ["Si", 0.5008, 0.8333, 0.0562], ["Si", 0.5017, 0.3346, 0.054], ["Si", 0.6674, 0.6663, 0.0545], ["Si", 0.8357, 0.0009, 0.0546], ["Si", 0.6677, 0.1678, 0.0557], ["Si", 0.8339, 0.5001, 0.0531], ["Si", 0.0013, 0.8344, 0.0543], ["Si", 0.9999, 0.3332, 0.0546], ["C", 0.1667, 0.5, 0.0683], ["C", 0.3333, 0.8333, 0.0683], ["C", 0.1667, 1.0, 0.0683], ["C", 0.3333, 0.3333, 0.0683], ["C", 0.5, 0.6667, 0.0683], ["C", 0.5, 0.1667, 0.0683], ["C", 0.6667, 0.5, 0.0683], ["C", 0.8333, 0.8333, 0.0683], ["C", 0.6667, 1.0, 0.0683], ["C", 0.8333, 0.3333, 0.0683], ["C", 0.0, 0.6667, 0.0683], ["C", 0.0, 0.1667, 0.0683], ["Si", 0.1667, 0.5, 0.1095], ["Si", 0.3333, 0.8333, 0.1095], ["Si", 0.1667, 1.0, 0.1095], ["Si", 0.3333, 0.3333, 0.1095], ["Si", 0.5, 0.6667, 0.1095], ["Si", 0.5, 0.1667, 0.1095], ["Si", 0.6667, 0.5, 0.1095], ["Si", 0.8333, 0.8333, 0.1095], ["Si", 0.6667, 1.0, 0.1095], ["Si", 0.8333, 0.3333, 0.1095], ["Si", 0.0, 0.6667, 0.1095], ["Si", 0.0, 0.1667, 0.1095], ["C", 0.1667, 0.6667, 0.1232], ["C", 0.3333, 0.0, 0.1232], ["C", 0.1667, 0.1667, 0.1232], ["C", 0.3333, 0.5, 0.1232], ["C", 0.5, 0.8333, 0.1232], ["C", 0.5, 0.3333, 0.1232], ["C", 0.6667, 0.6667, 0.1232], ["C", 0.8333, 0.0, 0.1232], ["C", 0.6667, 0.1667, 0.1232], ["C", 0.8333, 0.5, 0.1232], ["C", 0.0, 0.8333, 0.1232], ["C", 0.0, 0.3333, 0.1232], ["Si", 0.1667, 0.6667, 0.1642], ["Si", 0.3333, 0.0, 0.1642], ["Si", 0.1667, 0.1667, 0.1642], ["Si", 0.3333, 0.5, 0.1642], ["Si", 0.5, 0.8333, 0.1642], ["Si", 0.5, 0.3333, 0.1642], ["Si", 0.6667, 0.6667, 0.1642], ["Si", 0.8333, 0.0, 0.1642], ["Si", 0.6667, 0.1667, 0.1642], ["Si", 0.8333, 0.5, 0.1642], ["Si", 0.0, 0.8333, 0.1642], ["Si", 0.0, 0.3333, 0.1642], ["C", 1.0, 0.5, 0.1778], ["C", 0.1667, 0.8333, 0.1778], ["C", 0.0, 0.0, 0.1778], ["C", 0.1667, 0.3333, 0.1778], ["C", 0.3333, 0.6667, 0.1778], ["C", 0.3333, 0.1667, 0.1778], ["C", 0.5, 0.5, 0.1778], ["C", 0.6667, 0.8333, 0.1778], ["C", 0.5, 1.0, 0.1778], ["C", 0.6667, 0.3333, 0.1778], ["C", 0.8333, 0.6667, 0.1778], ["C", 0.8333, 0.1667, 0.1778], ["Si", 1.0, 0.5, 0.2189], ["Si", 0.1667, 0.8333, 0.2189], ["Si", 0.0, 0.0, 0.2189], ["Si", 0.1667, 0.3333, 0.2189], ["Si", 0.3333, 0.6667, 0.2189], ["Si", 0.3333, 0.1667, 0.2189], ["Si", 0.5, 0.5, 0.2189], ["Si", 0.6667, 0.8333, 0.2189], ["Si", 0.5, 1.0, 0.2189], ["Si", 0.6667, 0.3333, 0.2189], ["Si", 0.8333, 0.6667, 0.2189], ["Si", 0.8333, 0.1667, 0.2189], ["C", 0.1667, 0.6667, 0.2326], ["C", 0.3333, 0.0, 0.2326], ["C", 0.1667, 0.1667, 0.2326], ["C", 0.3333, 0.5, 0.2326], ["C", 0.5, 0.8333, 0.2326], ["C", 0.5, 0.3333, 0.2326], ["C", 0.6667, 0.6667, 0.2326], ["C", 0.8333, 0.0, 0.2326], ["C", 0.6667, 0.1667, 0.2326], ["C", 0.8333, 0.5, 0.2326], ["C", 0.0, 0.8333, 0.2326], ["C", 0.0, 0.3333, 0.2326], ["H", 0.1667, 0.6667, 0.2559], ["H", 0.3333, 0.0, 0.2559], ["H", 0.1667, 0.1667, 0.2559], ["H", 0.3333, 0.5, 0.2559], ["H", 0.5, 0.8333, 0.2559], ["H", 0.5, 0.3333, 0.2559], ["H", 0.6667, 0.6667, 0.2559], ["H", 0.8333, 0.0, 0.2559], ["H", 0.6667, 0.1667, 0.2559], ["H", 0.8333, 0.5, 0.2559], ["H", 0.0, 0.8333, 0.2559], ["H", 0.0, 0.3333, 0.2559], ["O", 0.8165, 0.1783, 0.6284], ["O", 0.494, 0.8013, 0.7131], ["O", 0.5304, 0.5927, 0.7366], ["Si", 0.1461, 0.664, 0.643], ["O", 0.9074, 0.8905, 0.9118], ["O", 0.9019, 0.3439, 0.8749], ["O", 0.5912, 0.657, 0.6804], ["Si", 0.6632, 0.1382, 0.9464], ["O", 0.9754, 0.732, 0.7154], ["Si", 0.7738, 0.3003, 0.6959], ["O", 0.1844, 0.1406, 0.6815], ["O", 0.8542, 0.7233, 0.9638], ["Si", 0.6314, 0.1014, 0.8192], ["Si", 0.7414, 0.1482, 0.7586], ["O", 0.3758, 0.7181, 0.9656], ["O", 0.384, 0.1908, 0.7661], ["O", 0.634, 0.2126, 0.8436], ["Si", 0.5306, 0.8488, 0.9499], ["O", 0.1782, 0.4456, 0.7545], ["Si", 0.7722, 0.6679, 0.8445], ["O", 0.3554, 0.0692, 0.6598], ["O", 0.5551, 0.7172, 0.7879], ["O", 0.2493, 0.9702, 0.845], ["Si", 0.5476, 0.5823, 0.9291], ["O", 0.8846, 0.7204, 0.8172], ["Si", 0.8767, 0.2222, 0.8983], ["O", 0.175, 0.8193, 0.9645], ["O", 0.6622, 0.8432, 0.9672], ["O", 0.6526, 0.8118, 0.6318], ["O", 0.5975, 0.9815, 0.9262], ["O", 0.1768, 0.9801, 0.7355], ["Si", 0.1644, 0.8184, 0.9292], ["O", 0.0629, 0.5242, 0.7205], ["Si", 0.3108, 0.2609, 0.7863], ["O", 0.9544, 0.9774, 0.716], ["O", 0.9285, 0.0954, 0.6695], ["O", 0.7114, 0.0096, 0.8266], ["O", 0.3399, 0.7453, 0.7614], ["O", 0.8186, 0.4713, 0.6969], ["O", 0.6096, 0.6135, 0.8347], ["O", 0.2113, 0.7241, 0.8203], ["O", 0.6093, 0.2873, 0.6304], ["O", 0.5184, 0.0095, 0.631], ["O", 0.647, 0.2739, 0.963], ["O", 0.7876, 0.5526, 0.8642], ["Zr", 0.7121, 0.3482, 0.8765], ["Si", 0.8701, 0.6798, 0.7827], ["Si", 0.0686, 0.3057, 0.7761], ["O", 0.1048, 0.6656, 0.6759], ["O", 0.908, 0.1947, 0.7652], ["O", 0.8026, 0.1526, 0.9658], ["Zr", 0.1544, 0.6106, 0.7837], ["O", 0.7398, 0.2303, 0.915], ["Si", 0.6376, 0.6647, 0.6466], ["O", 0.3328, 0.154, 0.9665], ["O", 0.009, 0.5182, 0.6291], ["O", 0.1921, 0.5056, 0.917], ["O", 0.9241, 0.8276, 0.7638], ["O", 0.5397, 0.3082, 0.9032], ["O", 0.2931, 0.6625, 0.6323], ["O", 0.7, 0.5739, 0.7752], ["Si", 0.4728, 0.8723, 0.743], ["Si", 0.9085, 0.9607, 0.8801], ["O", 0.0819, 0.2743, 0.7114], ["O", 0.7542, 0.238, 0.7288], ["Si", 0.0936, 0.3996, 0.9422], ["O", 0.9964, 0.7056, 0.92], ["O", 0.3119, 0.5301, 0.7016], ["O", 0.5117, 0.5177, 0.9619], ["O", 0.6399, 0.974, 0.7546], ["Si", 0.0051, 0.8763, 0.7329], ["O", 0.2435, 0.9289, 0.7864], ["Zr", 0.5847, 0.7886, 0.8285], ["O", 0.5069, 0.5214, 0.6309], ["Zr", 0.3451, 0.6652, 0.8956], ["O", 0.436, 0.4831, 0.9033], ["O", 0.254, 0.2366, 0.922], ["O", 0.4167, 0.4333, 0.785], ["O", 0.051, 0.0344, 0.9634], ["O", 0.0224, 0.4783, 0.9622], ["O", 0.4242, 0.9947, 0.7388], ["Si", 0.227, 0.1035, 0.6507], ["O", 0.9728, 0.6123, 0.7754], ["O", 0.0616, 0.0426, 0.8628], ["O", 0.5182, 0.9961, 0.9693], ["O", 0.4222, 0.7154, 0.8565], ["O", 0.6233, 0.1876, 0.68], ["Si", 0.1611, 0.4453, 0.7192], ["O", 0.1594, 0.8106, 0.6293], ["Si", 0.4849, 0.6464, 0.7076], ["Si", 0.3911, 0.3099, 0.8997], ["O", 0.5189, 0.7209, 0.9238], ["O", 0.7875, 0.6665, 0.634], ["O", 0.1492, 0.213, 0.7748], ["O", 0.9117, 0.3207, 0.6761], ["O", 0.8463, 0.0696, 0.8846], ["Si", 0.0374, 0.1204, 0.6961], ["O", 0.6798, 0.1866, 0.7879], ["O", 0.3293, 0.2419, 0.8687], ["O", 0.7065, 0.6219, 0.9186], ["O", 0.1968, 0.9801, 0.9219], ["O", 0.9901, 0.2555, 0.924], ["Si", 0.2223, 0.1071, 0.8487], ["O", 0.2774, 0.7926, 0.9108], ["O", 0.4645, 0.9615, 0.8171], ["O", 0.0774, 0.4097, 0.8023], ["O", 0.0738, 0.007, 0.6316], ["O", 0.7964, 0.8235, 0.8596], ["O", 0.1005, 0.307, 0.6328], ["Si", 0.2003, 0.1006, 0.9436], ["Si", 0.8689, 0.7402, 0.9286], ["Si", 0.5514, 0.5806, 0.7715], ["O", 0.1755, 0.3506, 0.9657], ["Si", 0.2904, 0.8979, 0.8183], ["O", 0.3233, 0.23, 0.6271], ["Si", 0.9863, 0.5988, 0.7019], ["Si", 0.9458, 0.2332, 0.6516], ["O", 0.2681, 0.1878, 0.8179], ["Si", 0.3108, 0.0225, 0.7567], ["Si", 0.5263, 0.1402, 0.6509]]}, "structure_after_r2scan": {"lattice_angstrom": [[9.228, 5.328, 0.0], [-9.228, 5.328, 0.0], [0.0, 0.0, 46.005]], "sites_fractional": [["Si", 0.9934, 0.4991, 0.5939], ["Si", 0.1617, 0.8298, 0.5945], ["Si", 0.0113, 0.999, 0.5975], ["Si", 0.1498, 0.3262, 0.5973], ["Si", 0.324, 0.6636, 0.5965], ["Si", 0.3294, 0.179, 0.5936], ["Si", 0.4946, 0.5001, 0.5954], ["Si", 0.6618, 0.8304, 0.5964], ["Si", 0.498, 0.9984, 0.5956], ["Si", 0.6527, 0.323, 0.5959], ["Si", 0.8206, 0.6636, 0.5979], ["Si", 0.8256, 0.1649, 0.5937], ["C", 0.1625, 0.6652, 0.5803], ["C", 0.3297, 0.0036, 0.5835], ["C", 0.1593, 0.1677, 0.5809], ["C", 0.323, 0.4948, 0.5842], ["C", 0.4943, 0.83, 0.583], ["C", 0.4979, 0.3372, 0.5808], ["C", 0.6609, 0.6661, 0.5813], ["C", 0.8347, 0.9979, 0.5845], ["C", 0.6603, 0.1632, 0.5806], ["C", 0.8227, 0.4962, 0.5841], ["C", 0.9926, 0.8271, 0.583], ["C", 0.9924, 0.3324, 0.5811], ["Si", 0.1664, 0.6664, 0.5403], ["Si", 0.333, 0.0008, 0.5414], ["Si", 0.1646, 0.1669, 0.5406], ["Si", 0.3309, 0.4985, 0.5418], ["Si", 0.4989, 0.8323, 0.5414], ["Si", 0.5002, 0.3345, 0.5405], ["Si", 0.6661, 0.6666, 0.5409], ["Si", 0.8344, 0.9991, 0.5419], ["Si", 0.6655, 0.1663, 0.5404], ["Si", 0.8308, 0.4993, 0.5417], ["Si", 0.9977, 0.8318, 0.5415], ["Si", 0.9993, 0.3333, 0.5406], ["C", 0.1667, 0.5, 0.5274], ["C", 0.3333, 0.8333, 0.5274], ["C", 0.1667, 1.0, 0.5274], ["C", 0.3333, 0.3333, 0.5274], ["C", 0.5, 0.6667, 0.5274], ["C", 0.5, 0.1667, 0.5274], ["C", 0.6667, 0.5, 0.5274], ["C", 0.8333, 0.8333, 0.5274], ["C", 0.6667, 1.0, 0.5274], ["C", 0.8333, 0.3333, 0.5274], ["C", 0.0, 0.6667, 0.5274], ["C", 0.0, 0.1667, 0.5274], ["Si", 0.1667, 0.5, 0.4862], ["Si", 0.3333, 0.8333, 0.4862], ["Si", 0.1667, 1.0, 0.4862], ["Si", 0.3333, 0.3333, 0.4862], ["Si", 0.5, 0.6667, 0.4862], ["Si", 0.5, 0.1667, 0.4862], ["Si", 0.6667, 0.5, 0.4862], ["Si", 0.8333, 0.8333, 0.4862], ["Si", 0.6667, 1.0, 0.4862], ["Si", 0.8333, 0.3333, 0.4862], ["Si", 0.0, 0.6667, 0.4862], ["Si", 0.0, 0.1667, 0.4862], ["C", 0.1667, 0.6667, 0.4725], ["C", 0.3333, 0.0, 0.4725], ["C", 0.1667, 0.1667, 0.4725], ["C", 0.3333, 0.5, 0.4725], ["C", 0.5, 0.8333, 0.4725], ["C", 0.5, 0.3333, 0.4725], ["C", 0.6667, 0.6667, 0.4725], ["C", 0.8333, 0.0, 0.4725], ["C", 0.6667, 0.1667, 0.4725], ["C", 0.8333, 0.5, 0.4725], ["C", 0.0, 0.8333, 0.4725], ["C", 0.0, 0.3333, 0.4725], ["Si", 0.1667, 0.6667, 0.4315], ["Si", 0.3333, 0.0, 0.4315], ["Si", 0.1667, 0.1667, 0.4315], ["Si", 0.3333, 0.5, 0.4315], ["Si", 0.5, 0.8333, 0.4315], ["Si", 0.5, 0.3333, 0.4315], ["Si", 0.6667, 0.6667, 0.4315], ["Si", 0.8333, 0.0, 0.4315], ["Si", 0.6667, 0.1667, 0.4315], ["Si", 0.8333, 0.5, 0.4315], ["Si", 0.0, 0.8333, 0.4315], ["Si", 0.0, 0.3333, 0.4315], ["C", 1.0, 0.5, 0.4179], ["C", 0.1667, 0.8333, 0.4179], ["C", 0.0, 0.0, 0.4179], ["C", 0.1667, 0.3333, 0.4179], ["C", 0.3333, 0.6667, 0.4179], ["C", 0.3333, 0.1667, 0.4179], ["C", 0.5, 0.5, 0.4179], ["C", 0.6667, 0.8333, 0.4179], ["C", 0.5, 1.0, 0.4179], ["C", 0.6667, 0.3333, 0.4179], ["C", 0.8333, 0.6667, 0.4179], ["C", 0.8333, 0.1667, 0.4179], ["Si", 1.0, 0.5, 0.3768], ["Si", 0.1667, 0.8333, 0.3768], ["Si", 0.0, 0.0, 0.3768], ["Si", 0.1667, 0.3333, 0.3768], ["Si", 0.3333, 0.6667, 0.3768], ["Si", 0.3333, 0.1667, 0.3768], ["Si", 0.5, 0.5, 0.3768], ["Si", 0.6667, 0.8333, 0.3768], ["Si", 0.5, 1.0, 0.3768], ["Si", 0.6667, 0.3333, 0.3768], ["Si", 0.8333, 0.6667, 0.3768], ["Si", 0.8333, 0.1667, 0.3768], ["C", 0.1667, 0.6667, 0.363], ["C", 0.3333, 0.0, 0.363], ["C", 0.1667, 0.1667, 0.363], ["C", 0.3333, 0.5, 0.363], ["C", 0.5, 0.8333, 0.363], ["C", 0.5, 0.3333, 0.363], ["C", 0.6667, 0.6667, 0.363], ["C", 0.8333, 0.0, 0.363], ["C", 0.6667, 0.1667, 0.363], ["C", 0.8333, 0.5, 0.363], ["C", 0.0, 0.8333, 0.363], ["C", 0.0, 0.3333, 0.363], ["H", 0.1667, 0.6667, 0.3398], ["H", 0.3333, 0.0, 0.3398], ["H", 0.1667, 0.1667, 0.3398], ["H", 0.3333, 0.5, 0.3398], ["H", 0.5, 0.8333, 0.3398], ["H", 0.5, 0.3333, 0.3398], ["H", 0.6667, 0.6667, 0.3398], ["H", 0.8333, 0.0, 0.3398], ["H", 0.6667, 0.1667, 0.3398], ["H", 0.8333, 0.5, 0.3398], ["H", 0.0, 0.8333, 0.3398], ["H", 0.0, 0.3333, 0.3398], ["Si", 0.0069, 0.4954, 0.9976], ["Si", 0.172, 0.8302, 0.9999], ["Si", 0.0139, 0.0075, 0.9989], ["Si", 0.1725, 0.3373, 0.001], ["Si", 0.3445, 0.6761, 0.0004], ["Si", 0.3383, 0.1661, 0.0014], ["Si", 0.5064, 0.5036, 0.9982], ["Si", 0.673, 0.8361, 0.0022], ["Si", 0.5052, 0.0004, 0.0045], ["Si", 0.6665, 0.3223, 0.9972], ["Si", 0.8416, 0.6759, 0.9982], ["Si", 0.8321, 0.1631, 0.0006], ["C", 0.1704, 0.6637, 0.0129], ["C", 0.3356, 0.9982, 0.0145], ["C", 0.1741, 0.1717, 0.0143], ["C", 0.341, 0.505, 0.0128], ["C", 0.5067, 0.8352, 0.0164], ["C", 0.5064, 0.3357, 0.0118], ["C", 0.6722, 0.6671, 0.0131], ["C", 0.8431, 0.0017, 0.0131], ["C", 0.6708, 0.1676, 0.0158], ["C", 0.8371, 0.5, 0.0089], ["C", 0.008, 0.8372, 0.013], ["C", 0.0015, 0.3308, 0.0136], ["Si", 0.1669, 0.6655, 0.0543], ["Si", 0.3329, 0.9992, 0.0552], ["Si", 0.1674, 0.1673, 0.0549], ["Si", 0.3351, 0.5012, 0.0543], ["Si", 0.5008, 0.8331, 0.056], ["Si", 0.5016, 0.3342, 0.0539], ["Si", 0.6673, 0.6661, 0.0544], ["Si", 0.8357, 0.0006, 0.0545], ["Si", 0.6676, 0.1675, 0.0556], ["Si", 0.8338, 0.4997, 0.053], ["Si", 0.0013, 0.8342, 0.0543], ["Si", 0.9998, 0.3328, 0.0545], ["C", 0.1667, 0.5, 0.0683], ["C", 0.3333, 0.8333, 0.0683], ["C", 0.1667, 1.0, 0.0683], ["C", 0.3333, 0.3333, 0.0683], ["C", 0.5, 0.6667, 0.0683], ["C", 0.5, 0.1667, 0.0683], ["C", 0.6667, 0.5, 0.0683], ["C", 0.8333, 0.8333, 0.0683], ["C", 0.6667, 1.0, 0.0683], ["C", 0.8333, 0.3333, 0.0683], ["C", 0.0, 0.6667, 0.0683], ["C", 0.0, 0.1667, 0.0683], ["Si", 0.1667, 0.5, 0.1095], ["Si", 0.3333, 0.8333, 0.1095], ["Si", 0.1667, 1.0, 0.1095], ["Si", 0.3333, 0.3333, 0.1095], ["Si", 0.5, 0.6667, 0.1095], ["Si", 0.5, 0.1667, 0.1095], ["Si", 0.6667, 0.5, 0.1095], ["Si", 0.8333, 0.8333, 0.1095], ["Si", 0.6667, 1.0, 0.1095], ["Si", 0.8333, 0.3333, 0.1095], ["Si", 0.0, 0.6667, 0.1095], ["Si", 0.0, 0.1667, 0.1095], ["C", 0.1667, 0.6667, 0.1232], ["C", 0.3333, 0.0, 0.1232], ["C", 0.1667, 0.1667, 0.1232], ["C", 0.3333, 0.5, 0.1232], ["C", 0.5, 0.8333, 0.1232], ["C", 0.5, 0.3333, 0.1232], ["C", 0.6667, 0.6667, 0.1232], ["C", 0.8333, 0.0, 0.1232], ["C", 0.6667, 0.1667, 0.1232], ["C", 0.8333, 0.5, 0.1232], ["C", 0.0, 0.8333, 0.1232], ["C", 0.0, 0.3333, 0.1232], ["Si", 0.1667, 0.6667, 0.1642], ["Si", 0.3333, 0.0, 0.1642], ["Si", 0.1667, 0.1667, 0.1642], ["Si", 0.3333, 0.5, 0.1642], ["Si", 0.5, 0.8333, 0.1642], ["Si", 0.5, 0.3333, 0.1642], ["Si", 0.6667, 0.6667, 0.1642], ["Si", 0.8333, 0.0, 0.1642], ["Si", 0.6667, 0.1667, 0.1642], ["Si", 0.8333, 0.5, 0.1642], ["Si", 0.0, 0.8333, 0.1642], ["Si", 0.0, 0.3333, 0.1642], ["C", 1.0, 0.5, 0.1778], ["C", 0.1667, 0.8333, 0.1778], ["C", 0.0, 0.0, 0.1778], ["C", 0.1667, 0.3333, 0.1778], ["C", 0.3333, 0.6667, 0.1778], ["C", 0.3333, 0.1667, 0.1778], ["C", 0.5, 0.5, 0.1778], ["C", 0.6667, 0.8333, 0.1778], ["C", 0.5, 1.0, 0.1778], ["C", 0.6667, 0.3333, 0.1778], ["C", 0.8333, 0.6667, 0.1778], ["C", 0.8333, 0.1667, 0.1778], ["Si", 1.0, 0.5, 0.2189], ["Si", 0.1667, 0.8333, 0.2189], ["Si", 0.0, 0.0, 0.2189], ["Si", 0.1667, 0.3333, 0.2189], ["Si", 0.3333, 0.6667, 0.2189], ["Si", 0.3333, 0.1667, 0.2189], ["Si", 0.5, 0.5, 0.2189], ["Si", 0.6667, 0.8333, 0.2189], ["Si", 0.5, 1.0, 0.2189], ["Si", 0.6667, 0.3333, 0.2189], ["Si", 0.8333, 0.6667, 0.2189], ["Si", 0.8333, 0.1667, 0.2189], ["C", 0.1667, 0.6667, 0.2326], ["C", 0.3333, 0.0, 0.2326], ["C", 0.1667, 0.1667, 0.2326], ["C", 0.3333, 0.5, 0.2326], ["C", 0.5, 0.8333, 0.2326], ["C", 0.5, 0.3333, 0.2326], ["C", 0.6667, 0.6667, 0.2326], ["C", 0.8333, 0.0, 0.2326], ["C", 0.6667, 0.1667, 0.2326], ["C", 0.8333, 0.5, 0.2326], ["C", 0.0, 0.8333, 0.2326], ["C", 0.0, 0.3333, 0.2326], ["H", 0.1667, 0.6667, 0.2559], ["H", 0.3333, 0.0, 0.2559], ["H", 0.1667, 0.1667, 0.2559], ["H", 0.3333, 0.5, 0.2559], ["H", 0.5, 0.8333, 0.2559], ["H", 0.5, 0.3333, 0.2559], ["H", 0.6667, 0.6667, 0.2559], ["H", 0.8333, 0.0, 0.2559], ["H", 0.6667, 0.1667, 0.2559], ["H", 0.8333, 0.5, 0.2559], ["H", 0.0, 0.8333, 0.2559], ["H", 0.0, 0.3333, 0.2559], ["O", 0.818, 0.1737, 0.6288], ["O", 0.4961, 0.7893, 0.7141], ["O", 0.5362, 0.5817, 0.7366], ["Si", 0.1478, 0.6609, 0.6431], ["O", 0.909, 0.884, 0.9116], ["O", 0.8998, 0.3343, 0.8744], ["O", 0.595, 0.6505, 0.6806], ["Si", 0.6634, 0.1348, 0.9465], ["O", 0.9799, 0.7236, 0.7159], ["Si", 0.7774, 0.2928, 0.6962], ["O", 0.1855, 0.134, 0.6816], ["O", 0.854, 0.7189, 0.9637], ["Si", 0.6368, 0.0917, 0.8192], ["Si", 0.7462, 0.1388, 0.7588], ["O", 0.3754, 0.7155, 0.9654], ["O", 0.39, 0.182, 0.7661], ["O", 0.6334, 0.2007, 0.8435], ["Si", 0.5298, 0.8449, 0.9499], ["O", 0.1815, 0.4363, 0.7549], ["Si", 0.7735, 0.6588, 0.8448], ["O", 0.3589, 0.0679, 0.6601], ["O", 0.5643, 0.7097, 0.7876], ["O", 0.2613, 0.9664, 0.8456], ["Si", 0.5477, 0.5774, 0.9291], ["O", 0.8866, 0.7097, 0.8177], ["Si", 0.8776, 0.2152, 0.8982], ["O", 0.1748, 0.8164, 0.9647], ["O", 0.6614, 0.8399, 0.9671], ["O", 0.6522, 0.8077, 0.6319], ["O", 0.5968, 0.9769, 0.9259], ["O", 0.1813, 0.9697, 0.7362], ["Si", 0.1648, 0.8147, 0.9295], ["O", 0.0684, 0.5164, 0.7207], ["Si", 0.3167, 0.2523, 0.7863], ["O", 0.9589, 0.9683, 0.7162], ["O", 0.9293, 0.0883, 0.6698], ["O", 0.7202, 0.0033, 0.8264], ["O", 0.3463, 0.7348, 0.7629], ["O", 0.8231, 0.4639, 0.6976], ["O", 0.6111, 0.6046, 0.8349], ["O", 0.2153, 0.7158, 0.8214], ["O", 0.6106, 0.2849, 0.6305], ["O", 0.5195, 0.0071, 0.6309], ["O", 0.6472, 0.2711, 0.9628], ["O", 0.7877, 0.5433, 0.8648], ["Zr", 0.7102, 0.3374, 0.8765], ["Si", 0.8749, 0.6703, 0.7832], ["Si", 0.074, 0.2961, 0.7765], ["O", 0.1103, 0.6597, 0.6764], ["O", 0.9127, 0.1863, 0.7658], ["O", 0.8033, 0.1504, 0.9657], ["Zr", 0.1595, 0.6007, 0.785], ["O", 0.7408, 0.2239, 0.9148], ["Si", 0.6394, 0.6613, 0.6464], ["O", 0.3316, 0.1512, 0.9663], ["O", 0.01, 0.5161, 0.6293], ["O", 0.1938, 0.5024, 0.917], ["O", 0.9291, 0.8184, 0.7644], ["O", 0.5378, 0.2971, 0.9034], ["O", 0.2947, 0.6607, 0.6322], ["O", 0.7056, 0.5628, 0.7753], ["Si", 0.4776, 0.861, 0.744], ["Si", 0.9123, 0.9536, 0.8798], ["O", 0.0829, 0.2645, 0.7122], ["O", 0.7583, 0.2276, 0.7289], ["Si", 0.094, 0.3974, 0.9423], ["O", 0.9974, 0.7001, 0.92], ["O", 0.3161, 0.5184, 0.7021], ["O", 0.5122, 0.5142, 0.9619], ["O", 0.6458, 0.9643, 0.7549], ["Si", 0.0096, 0.8679, 0.7334], ["O", 0.2513, 0.9216, 0.7872], ["Zr", 0.5903, 0.7821, 0.8284], ["O", 0.508, 0.519, 0.6308], ["Zr", 0.3457, 0.6622, 0.8956], ["O", 0.4376, 0.4761, 0.9034], ["O", 0.252, 0.2309, 0.9217], ["O", 0.4227, 0.4246, 0.7851], ["O", 0.0499, 0.0311, 0.9633], ["O", 0.0227, 0.476, 0.9621], ["O", 0.4284, 0.9827, 0.7395], ["Si", 0.229, 0.0995, 0.6505], ["O", 0.9789, 0.6036, 0.7761], ["O", 0.0651, 0.0307, 0.8623], ["O", 0.5188, 0.9937, 0.969], ["O", 0.4301, 0.7118, 0.8569], ["O", 0.6271, 0.1831, 0.68], ["Si", 0.1647, 0.4359, 0.7196], ["O", 0.1584, 0.8068, 0.6297], ["Si", 0.4889, 0.6358, 0.7079], ["Si", 0.3912, 0.3028, 0.8999], ["O", 0.5182, 0.7156, 0.9237], ["O", 0.7889, 0.6641, 0.6338], ["O", 0.1553, 0.2043, 0.7747], ["O", 0.9158, 0.3144, 0.6765], ["O", 0.8528, 0.0648, 0.8843], ["Si", 0.0383, 0.1117, 0.6963], ["O", 0.6827, 0.1766, 0.7879], ["O", 0.3302, 0.2364, 0.8686], ["O", 0.7066, 0.617, 0.9184], ["O", 0.1969, 0.976, 0.922], ["O", 0.9914, 0.2534, 0.924], ["Si", 0.2277, 0.0994, 0.8488], ["O", 0.2798, 0.7902, 0.9114], ["O", 0.4713, 0.9481, 0.8173], ["O", 0.0854, 0.4001, 0.803], ["O", 0.076, 0.0047, 0.6313], ["O", 0.7993, 0.8157, 0.8596], ["O", 0.1014, 0.302, 0.6329], ["Si", 0.1989, 0.0964, 0.9436], ["Si", 0.869, 0.7341, 0.9286], ["Si", 0.558, 0.5714, 0.7715], ["O", 0.1757, 0.348, 0.9656], ["Si", 0.2981, 0.8898, 0.8189], ["O", 0.3247, 0.2269, 0.6274], ["Si", 0.9915, 0.5911, 0.7023], ["Si", 0.9478, 0.2265, 0.6517], ["O", 0.2734, 0.1791, 0.8178], ["Si", 0.3162, 0.0131, 0.7572], ["Si", 0.5292, 0.138, 0.6509]]}, "definitions": "The barrier for holes is the channel's valence edge less the insulator's, and that for electrons is the insulator's conduction edge less the channel's. By our own rule, the glass's valence edge passes over one filled level for every 20 anions, which in oxides usually puts it 0.2 to 0.7 eV under the highest, and with nitrogen can put it further. Its conduction edge passes over up to as many empty levels that are spread over fewer than ten atoms.", "run_times": ["r²SCAN and HSE06 on the channel's crystal (8 atoms): 8 s on 16 vCPUs (Intel Xeon).", "melt, quench and vibrations of the glass with PET-MAD, 6 runs (114 atoms): 2,374 to 2,482 s each on 4 vCPUs (AMD EPYC).", "r²SCAN relaxation of the glass in the DFT code, 6 runs (114 atoms): 124 to 277 s each on 16 vCPUs (AMD EPYC, Intel Xeon).", "levels of the glass in the DFT code, once with HSE06 and twice with dielectric-dependent PBE0, 6 runs (114 atoms): 188 to 464 s each on 16 vCPUs (AMD EPYC, Intel Xeon).", "melt and quench of the insulator on the channel with PET-MAD, 10 runs (288 atoms): 868 to 1,802 s each on 16 vCPUs (AMD EPYC, Intel Xeon).", "r²SCAN relaxation of the stack in the DFT code, 10 runs (384 atoms): 182 to 245 s each on 16 vCPUs (AMD EPYC)."]}